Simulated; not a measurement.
{"formula": "CaAgScS3", "space_group": "Cmcm", "property": "effective masses", "method": {"name": "r²SCAN without spin–orbit coupling or phonons, as the bare bands' conductivity masses, averaged over each edge's carriers at 300 K", "program": "The DFT code and BoltzTraP2 26.3.1", "known_error": "In our tests against HSE06 with spin–orbit coupling, r²SCAN's mean masses were 8% off for the electrons of 12 semiconductors and 13% off for the holes of nine, which were mostly too light."}, "notes": ["A carrier's mass is the harmonic mean over directions.", "The distance to the next band is the least at one k-point, among the states within 0.1 eV of the edge.", "Coordinates of k are in the reciprocal axes of the conventional cell.", "The remaining notes are on the crystal's structure and ground state.", "r²SCAN puts Cu's and Ag's filled d levels too high, so such a compound's gap is typically 0.6 to 1.1 eV too narrow, and can close."], "structure": {"cell": {"a": 3.831, "b": 12.755, "c": 10.016}, "sites": [["Ag", "4c", 0, 0.4726, 0.25], ["Ca", "4c", 0, 0.7551, 0.25], ["Sc", "4a", 0, 0, 0], ["S", "4c", 0, 0.0963, 0.25], ["S", "8f", 0, 0.3628, 0.0509]], "relaxed_in": "r²SCAN", "starting_structure": "a calculated one from the Open Quantum Materials Database"}, "values": {"electron_mass_mₑ": 1.0, "electron_masses_by_direction_mₑ": {"along a": 0.55, "along b": 1.8, "along c": 1.9}, "electron_density_of_states_mass_mₑ": 1.1, "effective_density_of_conduction_states_at_300_K_per_cm3": 2.8e+19, "conduction_bottom_at": "zone-boundary point k = (0, 1, 0)", "distance_to_the_next_conduction_band_eV": 0.04, "hole_mass_mₑ": 0.88, "hole_masses_by_direction_mₑ": {"along c": 0.45, "along a": 1.2, "along b": 2.9}, "hole_density_of_states_mass_mₑ": 1.2, "effective_density_of_valence_states_at_300_K_per_cm3": 3.2e+19, "valence_top_at": "Γ", "distance_to_the_next_valence_band_eV": 0.0}, "ground_state": {"method": "r²SCAN", "program": "dft", "energy_above_hull_meV_per_atom": 125, "magnetic_order": "none"}, "run_times": {"this_property": ["r²SCAN single point with band energies, 2 runs (12 atoms, 48 k-points, bands at 66 k-points): 13 to 23 s each on 4 vCPUs.", "r²SCAN single point with band energies, 4 runs (12 atoms, 48 k-points): from 7 s (bands at 320 k-points) to 24 s (bands at 244 k-points) on 16 vCPUs, summing to 51 s.", "BoltzTraP2, band interpolation and Boltzmann transport (12 atoms, 6 bands, 595 irreducible k-points): 27 s on 4 vCPUs (AMD EPYC).", "Together these used 18 vCPU-minutes."]}}